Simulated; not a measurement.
{"formula": "GaAlSb2", "space_group": "P-4m2", "property": "barrier to an ion's migration", "of": {"ion": "Al", "charge": 3, "mechanism": "interstitial", "path": "the easiest"}, "method": {"name": "r²SCAN+rVV10 in a supercell, on paths from nudged elastic bands in the learned potential PET-MAD", "program": "The DFT code, with UPET 0.3.1 and ASE 3.30 for the paths", "known_error": "For insulators' own interstitials we have compared only four barriers with measurements, and plain r²SCAN was 0.2 to 0.4 eV too low for F in three fluorites, and 0.06 for Ag in AgBr."}, "notes": ["The values leave out spin–orbit coupling.", "The remaining notes are on the crystal's structure and ground state.", "Without spin–orbit coupling, a narrow gap in r²SCAN+rVV10 of a compound of Sb, Te, Hg or Tl can be too wide as well as too narrow.", "With spin–orbit coupling a gap in r²SCAN+rVV10 is usually too narrow, so it needn't be nearer the real one than the gap without."], "caution": "Some of these results are doubtful; see the notes after them.", "values": {"barrier_eV": null}, "structure": {"cell": {"a": 4.338, "c": 6.129}, "sites": [["Ga", "1a", 0, 0, 0], ["Al", "1c", 0.5, 0.5, 0.5], ["Sb", "2g", 0, 0.5, 0.2487]], "relaxed_in": "r²SCAN+rVV10", "starting_structure": "an ordered model of a disordered alloy, made by putting other elements into a structure from the Materials Project or the Crystallography Open Database and relaxing it with the learned potential PET-OMat"}, "ground_state": {"method": "r²SCAN+rVV10", "program": "dft", "energy_above_hull_meV_per_atom": 4, "magnetic_order": "none"}, "notes_on_the_results": {"notes": ["No barrier is given, since with the charge of Al as a simple ion, the supercell of one of the interstitial's forms has no gap left, so either that isn't its charge or the supercell is too small.", "The search ran in the learned potential PET-MAD, in a supercell of 64 atoms that repeats every 12.3 Å, with the crystal's lattice held. The interstitial is made by adding Al³⁺, against a uniform background charge. A real interstitial may take a lower charge than that.", "As the potential relaxes it in this supercell, without DFT, the interstitial can rest in several forms. Form A is at (0.50, 0.00, 0.23), with 2 Ga at 2.75 Å and 2 Al at 2.76 Å. Form B, which is 0.02 eV higher, is at (0.00, 0.00, 0.50), with 4 Sb at 2.74 Å, 4 Al at 3.11 Å and 2 Ga at 3.17 Å. Form C, which is 0.21 eV higher, is at (0.50, 0.50, 0.00), with 4 Sb at 2.72 Å, 2 Al at 3.13 Å and 4 Ga at 3.17 Å. In r²SCAN+rVV10, form B is the lowest, and form A is 0.16 eV higher.", "Energies are counted from the interstitial's lowest form, and the potential's values, in the same supercell, are in brackets. Those, and the lengths of the hops, come from structures that the potential relaxed and DFT didn't. The interstitial's hop calculated in r²SCAN+rVV10 is one from form B to form A, of 2.71 Å along ⟨201⟩, with its saddle at 0.60 eV (0.74).", "The potential's own energies, on structures that it relaxed and DFT didn't, give 0.74 eV in this supercell. Taken as they stand, DFT's give a path in the ab plane at 0.60 eV. That figure fails a check, so it may be far off, and doesn't count as a value.", "In the supercell the potential has 0.74 eV for the saddle that limits its own easiest path, and on the same structures, with no atom moved, a second potential, PET-OMat, has 0.95 eV."]}, "run_times": {"this_property": ["The learned potential PET-MAD, relaxations and nudged elastic bands for an interstitial's hops (65 atoms, at least 3 paths, minima and saddles relaxed again with 321 atoms): 1.8 min on 16 vCPUs (Intel Xeon).", "The learned potential PET-MAD, finite-difference Hessian to precondition DFT's steps, 3 runs (65 atoms): 59 to 61 s each on 4 vCPUs (AMD EPYC), summing to 3.0 min.", "r²SCAN+rVV10 single point, 7 runs (65 atoms, 4 k-points, charged cell): 15 to 26 s each on 16 vCPUs (AMD EPYC), summing to 2.5 min.", "Together these used 80 vCPU-minutes."]}}